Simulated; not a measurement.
{"step": "TiCpCl* → Ti(Cp)* + Cl*", "abbreviations": {"Cp": "cyclopentadienyl, C5H5"}, "face": "Ti₅Si₃(0001)", "about": "Part of a network of reactions for the thermal atomic layer deposition of Ti5Si3 on itself. The slab was cut from the crystal at rev-vdW-DF2's lattice (a = 7.444, c = 5.105 Å), and is 7.7 Å thick, with its lowest 53% of atoms held and Si and Ti outermost. In rev-vdW-DF2 it had the lowest surface energy of 13 endings of 3 low-index faces that aren't polar, each in its smallest cell, at chemical potentials midway between those of the film's equilibria with its two neighbouring solids. It's a magnet in rev-vdW-DF2, with up to 0.3 μB on an atom, and the learned potentials that proposed its structures take no spin. In rev-vdW-DF2's tests of this slab with Cl, CO and an adatom, a finer k-mesh than the energies' moved an energy of adsorption by up to 0.005 eV (0.2%), and more held layers by 0.08 eV (3.8%), where the percentages are of those energies' mean size. The moments lie in the slab's held underside, and the calculated crystal has none. They vary by a few μB a cell with the method and the k-mesh, at little cost in energy. r²SCAN+rVV10 would make the clean slab a stronger magnet, and 10 meV an atom lower than without spin, but that state isn't used.", "method": "Plane-wave PAW DFT in our DFT code. rev-vdW-DF2 made the structures and vibrations, from starts that learned potentials proposed, and r²SCAN+rVV10, optB88-vdW and RPBE are single points on those structures. optB88-vdW is close kin to rev-vdW-DF2, so their agreement shows little, and RPBE has no dispersion, so it binds large fragments too weakly. A star marks what is adsorbed. Each fragment is alone in its cell on a clean face, where a film that grows is crowded and rough. Energies are electronic, with no zero-point energy unless they say so. The slab is Ti54Si36, with its lowest 48 atoms held, in a cell of 1.44 nm² by 25 Å, with a dipole correction. Its k-mesh is 2×2 shifted for structures and 3×3 shifted for energies, which are extrapolated from a Gaussian smearing of 0.2 eV. Each energy had a search for lower electronic states. rev-vdW-DF2's also tested for a magnet, and the other methods have spin only where it found one. Wavenumbers are with the slab held still, so by the reduced mass the stretch of a bond to one of its atoms is too low, by up to about half where that atom is much the lighter. Reactants and products are each at their lowest found, and apart, from runs that aren't among those timed here. Atoms count as bonded within 1.22 times the sum of their covalent radii plus 0.1 Å, and hollows of different stacking aren't told apart.", "search": "The learned potential PET-MAD began 18 scans and 40 guesses with the bonds half made, and refined the lowest, which it also tried at 24 other places. Another learned potential climbed from 32 copies of the lowest tops. DFT tried 3 of the lowest paths, and a lower one may exist. Moves between sites and conformers are taken to be faster than the step. One calculator jumped between all these structures, which is the likely cause of any warning on its trajectory's energy.", "known_errors": ["Against 15 barriers of small molecules on Ru, Rh, Ir and NiAl, derived from measurements (three are those of functionals that match molecular beams, one of them RPBE), the mean absolute error was 0.41 eV (46% of the mean size) in rev-vdW-DF2, 0.50 (55%) in r²SCAN+rVV10, 0.35 (39%) in optB88-vdW and 0.16 (18%) in RPBE. On average rev-vdW-DF2 put the 7 from the gas 0.56 eV (77%) too low, the 5 splittings on the surface 0.29 eV (31%) too low and the 3 recombinations 0.28 eV (22%) too high. In rev-vdW-DF2, 29 differences between them of over 0.2 eV (0.87 on average) were 58% off, and 86% had the right sign. So rev-vdW-DF2 missed our pass mark (0.2 eV and 25%, with differences under 50% off and 85% right in sign). RPBE met it. Trends between faces are barely tested. No measured case had a halogen, a precursor or a large ligand, or was on Mo or a silicide.", "In all 26 whole reactions that were checked against tabulated enthalpies (of metal halides, carbonyls and RuO₄), all four methods put the way from the gaseous precursor to the film too far uphill, by a mean 1.6 to 1.9 eV a molecule (47% to 57% of the mean size). Their spread doesn't show this error, and how it's shared among the steps is unknown.", "A random 162 steps were searched again on PET-MAD alone, about three times as hard and from another seed. In rev-vdW-DF2 its top was over 0.1 eV lower (about 14% of a typical barrier) in 24, and that much higher in 11. Only 10 of the lower ones were converged saddles that lead to the products, and those were at most 0.5 eV lower.", "As a test of the program alone, VASP made r²SCAN+rVV10 single points on the same structures for 1099 steps of smaller fragments without spin. Its barriers differed from our DFT code's by a mean 0.004 eV (0.6% of their mean size), and by at most 0.03."], "outcome": "The top is a saddle that was converged on DFT's forces, with a negative curvature along its mode. DFT relaxations from its two sides gave the structures before and after it. Those could stop at 0.05 eV/Å, so either may be a shelf and no true minimum.", "top_above_the_reactants_eV": {"rev-vdW-DF2": 0.44, "r²SCAN+rVV10": 0.5, "optB88-vdW": 0.42, "RPBE": 0.11, "range": "0.39 eV, 106% of their mean size (0.08 eV without RPBE)"}, "reaction_energy_eV": {"rev-vdW-DF2": -0.61, "r²SCAN+rVV10": -0.62, "optB88-vdW": -0.65, "RPBE": -1.1, "range": "0.49 eV, 66% of their mean size (0.04 eV without RPBE)", "signs": "agree"}, "rates": {"about": "By transition-state theory, at kT/h over the highest in free energy of the top and the two sides, with no tunnelling, diffusion or count of equivalent paths. Where two fragments meet, a constant is per site, and is to be multiplied by both coverages. The adsorbate's atoms vibrate harmonically on a rigid slab, with imaginary modes and those under 50 cm⁻¹ raised to that, which understates the entropy of what is loosely bound.", "°C": [200, 300, 400], "forward": {"rev-vdW-DF2_zero_point_change_to_the_top_eV": 0.09, "rev-vdW-DF2_prefactor_over_the_top_at_300_°C_per_s": "2.6e+13", "log10_rate_constant_per_s": {"rev-vdW-DF2": [7.8, 8.8, 9.5], "r²SCAN+rVV10": [7.1, 8.2, 9.0], "optB88-vdW": [8.0, 8.9, 9.6], "RPBE": [11.3, 11.7, 11.9], "range": [4.2, 3.5, 2.9], "range_without_RPBE": [0.9, 0.7, 0.6]}}, "backward": {"rev-vdW-DF2_zero_point_change_to_the_top_eV": -0.03, "rev-vdW-DF2_prefactor_over_the_top_at_300_°C_per_s": "2.2e+12", "log10_rate_constant_per_s": {"rev-vdW-DF2": [1.4, 3.3, 4.7], "r²SCAN+rVV10": [0.6, 2.7, 4.1], "optB88-vdW": [1.2, 3.1, 4.5], "RPBE": [-0.3, 1.9, 3.5], "range": [1.7, 1.4, 1.2], "range_without_RPBE": [0.8, 0.6, 0.6]}}}, "in_rev-vdW-DF2": {"apart": {"TiCpCl*": "Ti to 2 Si and 3 Ti; C to 1 Ti (×2); C to 3 Ti; H to 1 Ti; Cl to 1 Ti", "Ti(Cp)*": "Ti to 3 Si and 4 Ti", "Cl*": "Cl to 3 Ti"}, "along_the_path": {"before": {"eV_against_the_top_on_the_structures_mesh": -0.1, "parting_Ti1–Cl12_Å": 2.54, "bonded": "Ti to 3 Si and 3 Ti; C to 1 Ti; Cl to 1 Ti"}, "top": {"eV_against_the_top_on_the_structures_mesh": 0.0, "parting_Ti1–Cl12_Å": 2.8, "bonded": "Ti to 3 Si and 3 Ti; Cl to 1 Ti"}, "after": {"eV_against_the_top_on_the_structures_mesh": -1.04, "parting_Ti1–Cl12_Å": 4.31, "bonded": "Ti to 3 Si and 4 Ti; Cl to 3 Ti"}}, "at_the_top": {"bonds_to_the_slab_Å": {"Ti1–Si(s)": [2.62, 2.78, 2.81], "Ti1–Ti(s)": [2.7, 3.12, 3.18], "Cl12–Ti(s)": [2.43]}, "own_bonds_Å": {"Ti1–C2": 2.39, "Ti1–C4": 2.32, "C2–C4": 1.44, "Ti1–C6": 2.37, "C4–C6": 1.44, "Ti1–C8": 2.38, "C6–C8": 1.41, "Ti1–C10": 2.39, "C2–C10": 1.41, "C8–C10": 1.43, "Ti1–Cl12": 2.8}, "bader_charge_e": 0.01, "bader_charges_e": {"Ti1": 1.25, "C2": -0.13, "C4": -0.26, "C6": -0.13, "C8": -0.12, "C10": -0.15, "Cl12": -0.7}, "work_function_eV": {"clean": 4.54, "with_it": 4.13}, "d_band_centre_of_the_bonded_atoms_when_clean_eV": 1.04, "moment_of_the_cell_μB": {"clean": 2.07, "with_it": 1.51}, "largest_move_of_a_slab_atom_Å": 0.35, "wavenumbers_cm-1": "34i 65 73 87 92 140 159 168 234 308 316 355 584 592 765 779 812 822 837 883 941 959 996 1041 1052 1105 1228 1326 1359 1401 1420 2845 3132 3144 3155 3159", "structure_Å": "Ti1 0.00 0.00 1.42; C2 -1.13 -1.47 2.92; H3 -2.11 -1.90 2.72; C4 0.12 -2.04 2.52; H5 0.26 -3.08 2.15; C6 1.17 -1.23 3.08; H7 2.23 -1.41 3.00; C8 0.55 -0.14 3.74; H9 1.07 0.68 4.22; C10 -0.86 -0.28 3.63; H11 -1.61 0.40 4.03; Cl12 1.14 2.50 1.97; Ti(s) -0.07 -0.07 -1.28; Ti(s) 2.04 1.84 -0.18; Ti(s) 0.40 -2.71 -0.08; Si(s) 2.07 -0.79 0.03; Si(s) -1.93 -1.40 -0.01; Si(s) -0.64 2.16 -0.26"}}, "doubts": ["Some of these results are doubtful; see the notes after them."], "notes_on_the_results": {"doubts": ["TiCpCl* has no spin in r²SCAN+rVV10, which would make the slab a stronger magnet. Its energy includes rev-vdW-DF2's change with spin less the clean slab's, of -0.04 eV.", "TiCpCl* had the program's warning on its electronic state: unconfirmed state.", "Ti(Cp)* has no spin in r²SCAN+rVV10, which would make the slab a stronger magnet. Its energy includes rev-vdW-DF2's change with spin less the clean slab's, of -0.05 eV.", "Cl* has no spin in r²SCAN+rVV10, which would make the slab a stronger magnet. Its energy includes rev-vdW-DF2's change with spin less the clean slab's, of -0.03 eV.", "Cl* had the program's warning on its electronic state: unconfirmed state.", "The top has no spin in r²SCAN+rVV10, which would make the slab a stronger magnet. Its energy includes rev-vdW-DF2's change with spin less the clean slab's, of -0.02 eV.", "The top had the program's warning on its electronic state: unconfirmed state."]}, "run_times": ["a search for a fragment's poses with the learned potential PET-MAD (102 atoms): 1,143 s on 16 vCPUs (AMD EPYC).", "a search for a step's saddles with the learned potential PET-MAD (102 atoms): 1,015 s on 16 vCPUs (AMD EPYC).", "rev-vdW-DF2 search for a saddle and its ends in our DFT code, with the learned potential PET-MAD choosing the steps (102 atoms): 4,612 s on 16 vCPUs (AMD EPYC).", "rev-vdW-DF2 relaxation of a slab in our DFT code (90 atoms): 360 s on 16 vCPUs (AMD EPYC).", "rev-vdW-DF2 single point on a slab in our DFT code, with a search for lower electronic states, 4 runs (90 to 102 atoms): 38 to 9,352 s each on 16 vCPUs (AMD EPYC, Intel Xeon).", "r²SCAN+rVV10 single point on a slab in our DFT code, with a search for lower electronic states, 2 runs (90 to 102 atoms): 247 to 334 s each on 16 vCPUs (AMD EPYC, Intel Xeon).", "optB88-vdW single point on a slab in our DFT code, with a search for lower electronic states (90 atoms): 889 s on 16 vCPUs (AMD EPYC).", "RPBE single point on a slab in our DFT code, with a search for lower electronic states (90 atoms): 1,175 s on 16 vCPUs (AMD EPYC).", "searches for saddles and their ends with a learned potential, and not DFT (102 atoms): 61 s on one shared H100.", "rev-vdW-DF2 single point on a slab in our DFT code, with a search for lower electronic states (102 atoms): 1,592 s on 32 vCPUs (AMD EPYC).", "optB88-vdW single point on a slab in our DFT code, with a search for lower electronic states (102 atoms): 905 s on 32 vCPUs (AMD EPYC).", "RPBE single point on a slab in our DFT code, with a search for lower electronic states (102 atoms): 1,257 s on 32 vCPUs (AMD EPYC).", "rev-vdW-DF2 force constants of an adsorbate by finite differences in our DFT code, 2 runs (102 atoms): 1,486 to 3,706 s each on 16 vCPUs (AMD EPYC, Intel Xeon)."]}